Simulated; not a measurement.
{"formula": "CaIn2As2", "space_group": "R-3m", "property": "electronic permittivity and Born charges", "method": {"name": "HSE06 perturbation theory, with the ions held, on the structure from r²SCAN+rVV10", "program": "dft", "known_error": "In our tests of HSE06 on 19 crystals without moments, the electronic permittivity was typically 2% from the measured one, and at worst 35% too low."}, "notes": ["The structure's stability wasn't tested in HSE06."], "caution": "Some of these results are doubtful; see the notes after them.", "values": {"electronic_permittivity": null, "refractive_index": null, "principal_refractive_indices": null, "birefringence": null, "reflectance_below_the_gap": null, "electronic_polarisability_Å3_per_formula_unit": null, "electronic_permittivity_tensor": null, "born_charges_e": null}, "structure": {"cell": {"a": 4.161, "c": 26.511}, "sites": [["Ca", "3a", 0, 0, 0], ["In", "6c", 0, 0, 0.4476], ["As", "6c", 0, 0, 0.265]], "relaxed_in": "r²SCAN+rVV10", "starting_structure": "a calculated one from the Alexandria database"}, "ground_state": {"method": "r²SCAN+rVV10", "program": "dft", "energy_above_hull_meV_per_atom": 0, "magnetic_order": "none"}, "notes_on_the_results": {"notes": ["The field's first k-mesh was too coarse, so HSE06's response is from a finer one.", "The numbers that follow are only as calculated, and are too unsure to count as results. The response to a field didn't converge with the k-points of our usual mesh, nor with those of a finer one.", "Electronic permittivity ε∞, with the ions held: 10.68 in the plane of a and b and 12.19 along c, with a mean of 11.18. Well below the gap and above the vibrations, the mean gives a refractive index of 3.344, and the birefringence is 0.222, with the higher index for a field along c.", "Born charges in e, as means over directions: Ca +2.82 (principal values +2.39, +2.39 and +3.67), In +2.08 (principal values +1.46, +2.39 and +2.39), As −3.49.", "Where the gap without exact exchange is narrow or closed, as it is here, HSE06's electronic permittivity can be far off.", "The remaining notes are on the crystal's structure and ground state.", "In r²SCAN+rVV10, a gap as narrow as this crystal's is often half the real one, or less."]}, "run_times": {"this_property": ["HSE06 single point (5 atoms, 64 k-points): 9 s on 16 vCPUs (Intel Xeon).", "HSE06 DFPT permittivity and Born charges with their ground state (5 atoms, 64 k-points): 9.6 min on 16 vCPUs (Intel Xeon).", "HSE06 DFPT permittivity and Born charges with their ground state (5 atoms, 392 k-points): 1.7 h on 32 vCPUs (Intel Xeon).", "Together these used 57 vCPU-hours."]}}